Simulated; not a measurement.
{"film": "amorphous In–Ga oxide (In:Ga = 1:5)", "defect": "two H in an oxygen vacancy", "method": "Plane-wave PAW DFT in VASP 6.6.1, with the potentials In_d, Ga_d_GW, Zn, O and H, at 450 eV, in a periodic amorphous cell of about 72 metal atoms, made self-consistent at the one k-point (¼, ¼, ¼). Each run begins with a rough one in PBEsol, which in a charged cell gives a BRMIX warning, as it starts from neutral atoms. Every run is a single point at a structure that r²SCAN relaxed in our DFT code, in a cell that a learned potential had quenched. A defect's structure is a minimum from a search about one site. It needn't be the lowest there, nor its charge the stable one. The cell has one defect for about 100 O, and a uniform background cancels any charge. Its O are matched to the perfect film's by the least movement, which also names any vacant site, and a distance from the defect is from the nearest of that site and its H. r²SCAN and LAK are meta-GGAs, and HSE06 is a screened hybrid. A hyperfine coupling, as ESR or ENDOR sees it, is between the cell's one unpaired electron and a nucleus, with the atoms at rest, scalar relativity and no spin–orbit coupling. It has an isotropic (Fermi contact) part and a dipolar one, and its principal values include both. The core's polarisation is included for O, and left out for the metals. The nuclear g-factors are 5.586 for ¹H, −0.758 for ¹⁷O, 1.231 for ¹¹⁵In, 1.344 for ⁶⁹Ga and 0.350 for ⁶⁷Zn, from PySCF's table. An atom's spin is that within its own sphere, so the atoms' spins add up to less than one, and H's small sphere holds only about 37% of a neutral H atom's. The spread is the share of the atoms over which the spin lies, by the participation ratio of their spins' sizes. The pattern's standard deviation is that in field of all the ESR lines together, resolved splittings included, from the couplings of all the cell's In, Ga and H, taken as those isotopes, over all directions, at a g of 2 and in a much greater field. It isn't one line's width, and where one nucleus gives most of it, ESR may see separate lines. In, Ga and Zn count as bonded to O within 2.65, 2.35 and 2.5 Å, and to H within 2.45, 2.2 and 2.25, and H to O within 1.3.", "film's_making": "The film is modelled by 8 cubic, periodic and stoichiometric cells of 180 atoms, with no surface and no hydrogen of their own. A learned potential cooled each from a melt, at 10 K/ps from 1,900 to 700 K, at no pressure. r²SCAN relaxed the cells to zero pressure, though a cube keeps a shear stress of about 1 GPa, and aged them: it put a vacancy (neutral, and +2) or a proton at each O, or a hydride beside each metal atom, relaxed, undid that and relaxed again, and kept any form that was over 0.04 eV lower with no O–O or metal–metal bond. A wider search can still find lower ones. A sputtered or ALD film isn't made so, and its structure may differ.", "known_errors": "Such a form is almost never the stable one, and many sites have none. Of about 2,100, 99% lay over the mean of the two neighbouring charges in HSE06, and a neutral H atom by 1.7 to 3.2 eV. In eight small radicals in r²SCAN, each element's largest principal values were on average within 3% of those of PySCF with all electrons. In another, whose spin lies in a p orbital of O, r²SCAN's isotropic part there was 50% too large, and HSE06's 4%. At a Zn with spin in its d shell, the core's term that is left out can exceed the isotropic coupling. In six defects' cells in r²SCAN, four k-points moved the largest isotropic coupling by at most 3%, though in three the gap closed, so a larger cell, which wasn't tried, might not hold the electron so. LAK's and HSE06's values are at r²SCAN's structure, and would differ at their own. No second code has repeated a film.", "lab_check": "Against the largest principal values at ten nuclei, of interstitial Zn in ZnSe, H in CaF₂, muonium in MgO and the radicals ZnH, GaO and InO, HSE06's median miss was 5%, with eight within 30%, which passes our bars of 15% and three quarters. r²SCAN's was 5%, and LAK's 6%. But the only Ga and In among them, in GaO and InO, were 46 and 68% too small in HSE06, 30 and 44% in r²SCAN, and 10 and 12% in LAK. We found no measured coupling of a vacancy, or in a film.", "series": "Hyperfine couplings: pairs of H in oxygen vacancies in amorphous In–Ga oxide (In:Ga = 1:5)", "cell": {"name": "cell 6, site 101", "atoms_with_no_defect": "In12 Ga60 O108", "side_Å": 13.13, "film's_density_g/cm³": 5.5}, "charge": "+1", "hydrogen_is": "H₂", "metals_about_the_vacant_site_in_the_perfect_film": "InGa2", "electrons": "one more than O²⁻, OH⁻, H⁻ and H₂ need", "energy_over_the_mean_of_the_two_neighbouring_charges'_forms_in_HSE06_in_dft,_which_is_positive_if_this_form_is_never_the_stable_one_eV": 1.89, "spin's_spread": {"r²SCAN": 0.045, "LAK": 0.045, "HSE06": 0.041}, "atom_with_the_most_spin_in_its_sphere": {"r²SCAN": "Ga 34", "LAK": "Ga 34", "HSE06": "Ga 34"}, "nuclei,_which_are_any_H_and_the_atoms_with_the_most_spin_or_contact_density": [{"nucleus": "¹H of atom 180", "neighbours_(and_how_many_O_each_metal_has)": "Ga at 1.88 Å (3 O), In at 2.38 Å (5 O); nearest O at 2.54 and 2.55 Å; H at 0.936 Å", "spin_in_s,_p_and_d": {"r²SCAN": "0.070 0.004 0.000", "LAK": "0.071 0.005 0.000", "HSE06": "0.070 0.004 0.000"}, "isotropic_coupling_MHz": {"r²SCAN": 280, "LAK": 279, "HSE06": 277}, "principal_values_MHz": {"r²SCAN": [270, 273, 296], "LAK": [268, 272, 296], "HSE06": [267, 271, 292]}}, {"nucleus": "¹H of atom 179", "neighbours_(and_how_many_O_each_metal_has)": "Ga at 1.75 Å (3 O); nearest O at 2.58 and 2.80 Å; H at 0.936 Å", "spin_in_s,_p_and_d": {"r²SCAN": "0.045 0.010 0.000", "LAK": "0.045 0.011 0.000", "HSE06": "0.047 0.011 0.000"}, "isotropic_coupling_MHz": {"r²SCAN": 177, "LAK": 174, "HSE06": 180}, "principal_values_MHz": {"r²SCAN": [158, 158, 216], "LAK": [154, 154, 214], "HSE06": [161, 161, 219]}}, {"nucleus": "⁶⁹Ga of atom 34", "neighbours": "O at 1.77, 1.83 and 1.93 Å; H at 1.75 Å; nearest metal Ga at 3.14 Å", "from_the_defect_Å": 1.75, "in_the_perfect_film": "O at 1.78, 1.85, 1.87 and 1.95 Å; nearest metal Ga at 3.17 Å", "moved_from_there_Å": 0.33, "spin_in_s,_p_and_d": {"r²SCAN": "0.070 0.101 0.015", "LAK": "0.072 0.102 0.014", "HSE06": "0.071 0.106 0.017"}, "isotropic_coupling_MHz": {"r²SCAN": 1324, "LAK": 1350, "HSE06": 1309}, "principal_values_MHz": {"r²SCAN": [1254, 1257, 1460], "LAK": [1277, 1279, 1493], "HSE06": [1238, 1240, 1449]}}, {"nucleus": "¹⁷O of atom 121", "neighbours_(and_how_many_O_each_metal_has)": "Ga at 1.77 Å (3 O), Ga at 1.78 Å (4 O)", "from_the_defect_Å": 2.85, "in_the_perfect_film": "Ga at 1.78 Å (4 O), Ga at 1.78 Å (4 O)", "moved_from_there_Å": 0.28, "spin_in_s,_p_and_d": {"r²SCAN": "0.003 0.071 0.000", "LAK": "0.004 0.074 0.000", "HSE06": "0.003 0.064 0.000"}, "isotropic_coupling_MHz": {"r²SCAN": -27.7, "HSE06": -23.7}, "principal_values_MHz": {"r²SCAN": [-12.8, -13.7, -56.5], "LAK": [-16.8, -17.8, -58.6], "HSE06": [-10.2, -10.9, -49.9]}}, {"nucleus": "⁶⁹Ga of atom 24", "neighbours": "O at 1.78, 1.81 and 1.81 Å; H at 1.88 Å; nearest metal In at 3.06 Å", "from_the_defect_Å": 1.88, "in_the_perfect_film": "O at 1.81, 1.81, 1.84 and 1.86 Å; nearest metal In at 2.94 Å", "moved_from_there_Å": 0.23, "spin_in_s,_p_and_d": {"r²SCAN": "0.011 0.027 0.014", "LAK": "0.011 0.027 0.014", "HSE06": "0.012 0.029 0.014"}, "isotropic_coupling_MHz": {"r²SCAN": 212, "LAK": 186, "HSE06": 205}, "principal_values_MHz": {"r²SCAN": [187, 193, 255], "LAK": [161, 166, 233], "HSE06": [179, 185, 250]}}, {"nucleus": "¹⁷O of atom 142", "neighbours_(and_how_many_O_each_metal_has)": "Ga at 1.78 Å (3 O), Ga at 1.91 Å (4 O), Ga at 2.11 Å (5 O)", "from_the_defect_Å": 2.77, "in_the_perfect_film": "Ga at 1.81 Å (4 O), Ga at 1.86 Å (4 O), Ga at 2.11 Å (5 O)", "moved_from_there_Å": 0.16, "spin_in_s,_p_and_d": {"r²SCAN": "0.002 0.029 0.000", "LAK": "0.002 0.030 0.000", "HSE06": "0.002 0.027 0.000"}, "isotropic_coupling_MHz": {"r²SCAN": -17.0, "LAK": -17.7, "HSE06": -15.6}, "principal_values_MHz": {"r²SCAN": [-10.9, -11.0, -29.1], "LAK": [-11.8, -11.9, -29.5], "HSE06": [-9.7, -9.9, -27.2]}}, {"nucleus": "¹¹⁵In of atom 9", "neighbours": "O at 2.08, 2.08, 2.17, 2.22 and 2.29 Å; H at 2.38 Å; nearest metal Ga at 3.06 Å", "from_the_defect_Å": 2.38, "in_the_perfect_film": "O at 2.11, 2.12, 2.18, 2.22, 2.23 and 2.43 Å; nearest metal Ga at 2.94 Å", "moved_from_there_Å": 0.27, "spin_in_s,_p_and_d": {"r²SCAN": "0.008 0.009 0.005", "LAK": "0.006 0.009 0.005", "HSE06": "0.008 0.010 0.006"}, "isotropic_coupling_MHz": {"r²SCAN": 226, "LAK": 166, "HSE06": 210}, "principal_values_MHz": {"r²SCAN": [212, 214, 253], "LAK": [151, 154, 193], "HSE06": [195, 197, 239]}}, {"nucleus": "¹¹⁵In of atom 4", "neighbours": "O at 2.05, 2.06, 2.11, 2.19 and 2.27 Å; nearest metal Ga at 3.24 Å", "from_the_defect_Å": 4.85, "in_the_perfect_film": "O at 2.07, 2.09, 2.10, 2.18 and 2.29 Å; nearest metal Ga at 3.24 Å", "moved_from_there_Å": 0.14, "spin_in_s,_p_and_d": {"r²SCAN": "0.006 0.002 0.000", "LAK": "0.005 0.002 0.000", "HSE06": "0.005 0.002 0.000"}, "isotropic_coupling_MHz": {"r²SCAN": 174, "LAK": 144, "HSE06": 132}, "principal_values_MHz": {"r²SCAN": [172, 172, 178], "LAK": [141, 142, 148], "HSE06": [130, 130, 136]}}], "ESR_pattern's_standard_deviation_mT": {"whole": {"r²SCAN": 61.8, "LAK": 59.6, "HSE06": 59.4}, "without_the_nucleus_that_adds_most": {"r²SCAN": 31.7, "LAK": 25.0, "HSE06": 27.9}}, "run_times": ["r²SCAN single point with spin, and hyperfine couplings, in VASP (181 atoms): 1,448 s on 16 vCPUs (AMD EPYC).", "LAK single point with spin, and hyperfine couplings, in VASP (181 atoms): 2,839 s on 16 vCPUs (AMD EPYC).", "HSE06 single point with spin, and hyperfine couplings, in VASP (181 atoms): 4,138 s on 32 vCPUs (AMD EPYC)."]}